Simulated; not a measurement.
{"formula": "Ca3LaSe4", "space_group": "Cmmm", "property": "optical response and colour of a metal", "method": {"name": "r²SCAN+rVV10", "program": "dft", "known_error": "In our tests on 21 metals, its reflectance near 633 nm missed the measured one by 4 percentage points in the median, but by 19 to 28 in copper, TiN and AuAl₂, and in an earlier test by 38 in VN."}, "notes": ["The spectrum is that of independent particles, without local fields or spin–orbit coupling. The free electrons' damping isn't calculated, but taken as 0.1 eV. The transitions between bands are smeared by 0.1 eV, and their lifetimes, which would smooth peaks and dips, are left out.", "A reflectance is a flat surface's at normal incidence, and the colour is that of its mirror reflection in daylight. They and ε are means over polarisations. The film is free-standing and has that mean ε, and the sunlight is AM1.5G. The sphere is far smaller than the wavelength, and a value for a range is a mean over photon energy.", "r²SCAN+rVV10 misplaces the f levels of La, so the transitions from or to them are unreliable.", "The lowest plasmon is taken as the first energy at which ε₁ rises through zero with an ε₂ under 2, or under 5 if that zero is sharp. The strongest peak of energy loss can lie far higher."], "structure": {"cell": {"a": 8.43, "b": 11.904, "c": 4.199}, "sites": [["Ca", "2a", 0, 0, 0], ["Ca", "4f", 0.25, 0.25, 0.5], ["La", "2b", 0.5, 0, 0], ["Se", "4h", 0.2422, 0, 0.5], ["Se", "4i", 0, 0.2471, 0]], "relaxed_in": "r²SCAN+rVV10", "starting_structure": "a calculated one from the Alexandria database"}, "values": {"unscreened_plasma_energy_of_free_electrons_eV": 3.19, "least_unscreened_plasma_energy_over_polarisations_eV": 2.98, "polarisation_of_plasmon_and_onset": "along c", "lowest_plasmon_eV": 1.31, "interband_onset_eV": 1.52, "width_of_clear_window_above_plasmon_eV": 0.21, "reflectance_percent": {"450 nm": 15, "550 nm": 11, "633 nm": 8, "650 nm": 8}, "permittivity_at_633_nm": {"ε1": 2.8, "ε2": 0.77}, "interband_ε2": {"0.5 eV": 0.08, "0.75 eV": 0.23, "1 eV": 1.5, "1.25 eV": 0.58, "1.5 eV": 0.75, "2 eV": 0.57, "3 eV": 0.31, "5 eV": 7.4}, "colour_CIELAB": {"L*": 39, "a*": -2, "b*": -11, "C*": 11}, "sunlight_absorbed_by_an_opaque_piece_percent": 72, "daylight_through_a_10_nm_film_percent": 92, "width_of_hyperbolic_range_eV": 0.0, "absorption_of_a_small_sphere_in_water_um2_per_um3": {"400 to 700 nm": 2.5, "700 to 1350 nm": 20}, "mean_interband_ε2_from_800_to_2500_nm": 0.66}, "ground_state": {"method": "r²SCAN+rVV10", "program": "dft", "energy_above_hull_meV_per_atom": 43, "magnetic_order": "none"}, "notes_on_the_results": {"notes": ["The free electrons' plasma energy is 3.19 eV (3.2 along a, 3.0 along b and 3.4 along c). The plasmon is given for light polarised along c, where the crystal conducts best. With the transitions between bands, the lowest plasmon lies at 1.31 eV, where that polarisation's ε₁ rises through zero and ε₂, with the free electrons' part, is 0.68. By axis, the lowest plasmons are: 1.36 eV along a, 1.31 eV along b and 1.31 eV along c.", "Up to 8 eV, the mean ε₂ of the transitions between bands has local peaks of 1.5 at 1.0 eV, 1.1 at 1.7 eV, 7.8 at 5.1 eV and 8.6 at 6.5 eV. For light polarised along c, the ε₂ of the transitions between bands first reaches 1 at 1.52 eV. It stays under 1 from the plasmon up to 1.52 eV, which is a clear window of 0.21 eV.", "Between 0.5 and 5 eV, a small sphere of it in water absorbs with its most prominent peak at 1.08 eV, where its cross-section for each volume is 70 μm² per μm³ and ε is −3.5 + 1.0i for the polarisation that absorbs most. The sphere's plasmon needs ε₁ near −3.5 and a small ε₂.", "From 7.01 eV to 7.44 eV, ε₁ is negative for one polarisation and positive for another. But to count as hyperbolic it has to be larger in size than ε₂ in both, and no such range is 0.05 eV wide. Within that stretch it comes nearest at 7.38 eV, where ε is −0.50 + 6.9i along a, 0.54 + 7.3i along b and −0.17 + 6.4i along c."]}, "run_times": {"this_property": ["r²SCAN+rVV10 single point with independent-particle optics (8 atoms, 288 k-points, 144-point k-mesh for the optics, 140 bands, k·p interpolation between the k-points): 1.9 min on 4 vCPUs (AMD EPYC)."]}}